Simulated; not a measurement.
{"formula": "RbAuI3", "space_group": "C2/m", "property": "an insulator's quasiparticle gap, as photoemission measures it", "method": {"name": "G₀W₀, starting from the crystal as relaxed in r²SCAN+rVV10", "program": "dft", "settings": {"start": "PBE"}, "as_run": ["G₀W₀ from PBE, by the DFT code, on the structure that r²SCAN+rVV10 relaxed in the DFT code, with the screening's full dependence on frequency and without spin–orbit coupling or phonons."], "by_quantity": ["band gap, least direct gap: G₀W₀ from PBE"], "in_general": "One step of many-body perturbation theory corrects a starting functional's band edges for screened exchange and correlation. Excitons, phonons and spin–orbit coupling, which usually lower absorption edges, are left out. Started from r²SCAN it averaged 0.1 eV above 24 simple solids' measured gaps, and started from HSE06 0.3, scattering by 0.2. From r²SCAN, shallow filled d levels left gaps too narrow, by 1.4 eV in CuCl and 0.5 in ZnO, probably partly because our basis is incomplete. The DFT code calculates the quasiparticle levels. Our own scripts extrapolate them in plane waves and k-points, interpolate the corrections onto the crystal's denser bands, and for heavy atoms may estimate spin–orbit coupling from its effect in r²SCAN.", "caveats": ["One step of GW depends on its start. From PBE it usually leaves gaps too narrow, most with shallow filled d levels, or where it more than doubles PBE's gap."]}, "notes": ["G₀W₀ from PBE, by the DFT code, on the structure that r²SCAN+rVV10 relaxed in the DFT code, with the screening's full dependence on frequency and without spin–orbit coupling or phonons."], "caution": "Some of these results are doubtful; see the notes after them.", "values": {"band_gap_by_G₀W₀_from_PBE_in_eV": 0.94, "least_direct_gap_by_G₀W₀_from_PBE_in_eV": 1.0, "excess_of_the_least_direct_gap_over_the_band_gap_by_G₀W₀_from_PBE_in_eV": 0.06}, "structure": {"cell": {"a": 13.411, "b": 7.923, "c": 8.559, "beta": 119.11}, "sites": [["Rb", "4i", 0.2265, 0, 0.7223], ["Au", "2a", 0, 0, 0], ["Au", "2d", 0, 0.5, 0.5], ["I", "4i", 0.2221, 0, 0.1485], ["I", "8j", 0.0355, 0.2625, 0.3094]], "relaxed_in": "r²SCAN+rVV10", "starting_structure": "a measured one from the Crystallography Open Database"}, "notes_on_the_results": {"notes": ["Band gap by G₀W₀: 0.94 eV, indirect, from a point near k = (0.57, 0, −0.46) to the zone-boundary point k = (0.5, 0.5, 0). The least direct gap is 1.00 eV, at a point near k = (0, 0.5, 0). Other k-points, in another valley or along a flat band, lie so near an edge in energy that whether the gap is direct is too close to tell. Taken at face value, the valence band is 0.05 eV lower at a point near k = (0, 0.46, 0) than at a point near k = (0.57, 0, −0.46), and the conduction band is about as high at a point near k = (0, 0.5, 0) as at the zone-boundary point k = (0.5, 0.5, 0). In r²SCAN+rVV10 the conduction-band bottom is at a point near k = (0, 0.5, 0), where G₀W₀'s band is too near its own bottom to tell which is lower. Here k is in the reciprocal axes of the conventional cell.", "In PBE, G₀W₀'s two edge states lie 0.50 eV apart. With bare exact exchange in place of PBE's exchange and correlation they would lie 4.4 eV apart, so screening takes back 3.5 eV. The quasiparticles' weights Z are 0.69 at the top and 0.70 at the bottom.", "Convergence: 32 k-points, with the screening and the empty bands cut off at 100 eV, give an unconverged 0.99 eV. Extrapolating the mesh, from 16 and 32 points, changes that by +0.02 eV. Extrapolating the basis, by runs with harder PAW files and cutoffs of up to 260 eV on a coarser mesh, and by a remainder that is fitted to higher cutoffs in small cells, changes it by −0.07 eV. An edge lies between the mesh's points, where the correction is interpolated. The numerical error is about ±0.15 eV, mostly from carrying the basis's effect from the coarser mesh to the edge states."], "on_the_method": {"caveats": ["An edge lies between the mesh's points, where the correction is interpolated. The numerical error is about ±0.15 eV, mostly from carrying the basis's effect from the coarser mesh to the edge states."], "uncertainty_of_the_calculation": {"band gap": "0.15 eV"}}}, "run_times": {"this_calculation": ["G₀W₀@PBE quasiparticle energies with their ground state, 4 runs (10 atoms): from 59 s (1 k-point, 981 bands, 100 eV screening cutoff) to 10 min (2×2×2 k-mesh, 981 bands, 100 eV screening cutoff) on 4 vCPUs (Intel Xeon), summing to 18 min.", "G₀W₀@PBE quasiparticle energies with their ground state, 2 runs (10 atoms): 3.9 min (1 k-point, 3,861 bands, 260 eV screening cutoff) and 4.0 min (16 k-points, 981 bands, 100 eV screening cutoff) on 16 vCPUs (AMD EPYC).", "G₀W₀@PBE quasiparticle energies with their ground state (10 atoms, 32 k-points, 981 bands, 100 eV screening cutoff): 16 min on 60 vCPUs (AMD EPYC).", "r²SCAN+rVV10 single point with band energies, 2 runs (10 atoms, 60 k-points, bands at 4 k-points): 18 s each on 4 vCPUs (Intel Xeon).", "r²SCAN single point, 2 runs (10 atoms): 11 s (24 k-points) and 30 s (100 k-points) on 4 vCPUs (AMD EPYC).", "r²SCAN single point with band energies, 2 runs (10 atoms, 60 k-points): 12 s (bands at 59 k-points) and 18 s (bands at 118 k-points) on 16 vCPUs (AMD EPYC).", "r²SCAN single point with band energies, 5 runs (10 atoms): from 11 s (48 k-points, bands at 9 k-points) to 30 s (60 k-points, bands at 30 k-points) on 4 vCPUs, summing to 1.7 min.", "r²SCAN+SOC single point with band energies, 2 runs (10 atoms, 48 k-points): 41 s (bands at 9 k-points) and 49 s (with a search for the band edges over many further k-points) on 16 vCPUs (Intel Xeon).", "Together these used 20 vCPU-hours."]}}